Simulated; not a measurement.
{"formula": "Mg2Pd5Sb", "space_group": "Pbam", "property": "Mössbauer parameters", "of": {"nucleus": "121Sb"}, "method": {"name": "r²SCAN", "program": "dft", "known_error": "In our tests its isomer shifts missed 16 measured ones by 0.5 mm/s on average, and its quadrupole couplings missed 83 measured ones of various elements, three of them Sb's, by 10% in the median."}, "notes": ["The parameters are for atoms at rest. Velocities are for the γ ray of 37.13 keV. The coupling is eQVzz, for the ground level's tabulated quadrupole moment Q of −543 mb (Stone, IAEA, INDC(NDS)-0833, 2021).", "The isomer shift is against InSb, from the density at the nucleus by a straight line that is fitted to the measured shifts of 16 sites. In our tests that line put InSb itself at +0.47 mm/s, and not at zero. How well it ranks similar crystals hasn't been tested.", "Spin–orbit coupling is left out, which can move the gradients at and beside Sb. In our tests it moved some heavy elements' by next to nothing, and Bi's in Bi₂Se₃ by over half."], "caution": "Some of these results are doubtful; see the notes after them.", "values": {"sites": {"Sb": {"isomer_shift_mm_per_s": 2.18, "quadrupole_coupling_mm_per_s": -2.34, "Vzz_1e21_V_per_m2": 5.33, "asymmetry": 0.02, "Vzz_axis": "towards a neighbouring Pd"}}}, "structure": {"cell": {"a": 5.555, "b": 10.901, "c": 4.213}, "sites": [["Mg", "4g", 0.1757, 0.1433, 0], ["Pd", "2b", 0, 0, 0.5], ["Pd", "4g", 0.1982, 0.3891, 0], ["Pd", "4h", 0.0694, 0.7442, 0.5], ["Sb", "2d", 0, 0.5, 0.5]], "relaxed_in": "r²SCAN", "starting_structure": "a calculated one from the Alexandria database"}, "ground_state": {"method": "r²SCAN", "program": "dft", "energy_above_hull_meV_per_atom": 0, "magnetic_order": "none"}, "notes_on_the_results": {"notes": ["At Sb, a coarser mesh of k-points changes the quadrupole coupling by 0.21 mm/s.", "By Löwdin's projections, Sb's valence shell holds 1.56 s and 3.63 p electrons, of which the p orbital along the axis of Vzz holds 1.20 electrons, and the two across it 1.22 each on average. These counts move charge from anions to cations, so they compare only between sites with like neighbours, and to about 0.03 electron. In our tests an imbalance of under 0.2 electron followed the gradient poorly. In a few test crystals an s electron was worth about −19 mm/s of shift, and a p electron +1."]}, "run_times": {"this_property": ["r²SCAN single point with electric field gradients, 2 runs (16 atoms): 20 s (378 k-points) and 37 s (704 k-points) on 16 vCPUs (Intel Xeon).", "r²SCAN single point (16 atoms, 378 k-points): 37 s on 16 vCPUs (Intel Xeon).", "Together these used 25 vCPU-minutes."]}}